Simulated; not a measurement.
{"formula": "Li3Ga(BO3)2", "space_group": "P-1", "property": "surface energy and band edges", "of": {"face": "(1 0 0)", "termination": "O, with Li2B at 0.23 Å, O at 0.42 Å and O at 0.50 Å beneath it as cut"}, "method": {"name": "r²SCAN on a slab, with HSE06 for the band edges that are marked so", "program": "dft", "known_error": "In our tests on ten faces, ionisation energies were on average 0.4 eV off in HSE06 and 0.8 in r²SCAN, and up to 1.1 and 1.7 too low (MgO), and seven faces' affinities 0.3 and 0.4 eV off on average, and up to 0.9 and 1.2; the surface energy is untested."}, "notes": ["The band edges are the crystal's own, and leave out the face's states in the gap.", "The cut breaks 8.5 Li–O (1.93 to 1.94 Å) and 4.2 B–O (1.39 Å) bonds per nm², for the two new faces together.", "The slab is bare and stoichiometric. A learned potential (PET-OMat) chose its cut and starting positions, from which r²SCAN relaxed it, with its middle held. A reconstruction may have been missed.", "The remaining notes are on the crystal's structure and ground state.", "The gap in r²SCAN is typically 20 to 30% too narrow, by our tests."], "caution": "The crystal's structure or ground state is in some doubt; see the notes after the results.", "values": {"surface_energy_J_per_m2": 0.59, "ionisation_energy_eV": 6.38, "electron_affinity_eV": 1.42, "ionisation_energy_hse06_eV": 7.24, "electron_affinity_hse06_eV": 1.05, "gap_at_face_eV": 4.84, "filled_surface_states_above_valence_top_eV": 0.13, "tensile_surface_stress_averaged_over_directions_N_per_m": -0.1, "outer_atoms_move_out_from_slab_middle_A": {"O": -0.32}}, "structure": {"cell": {"a": 4.924, "b": 6.202, "c": 7.895, "alpha": 74.67, "beta": 90.84, "gamma": 90.46}, "sites": [["Li", "2i", 0.1761, 0.5335, 0.26], ["Li", "2i", 0.1659, 0.2425, 0.6085], ["Li", "2i", 0.3223, 0.4021, 0.9259], ["Ga", "2i", 0.3541, 0.0512, 0.2688], ["B", "2i", 0.1613, 0.8248, 0.9105], ["B", "2i", 0.3408, 0.6742, 0.5703], ["O", "2i", 0.1217, 0.1737, 0.0902], ["O", "2i", 0.2063, 0.5111, 0.6832], ["O", "2i", 0.2236, 0.7833, 0.4078], ["O", "2i", 0.2995, 0.6684, 0.0305], ["O", "2i", 0.2895, 0.9857, 0.778], ["O", "2i", 0.3894, 0.2661, 0.3985]], "relaxed_in": "r²SCAN", "starting_structure": "a calculated one from the Materials Project", "slab": {"atoms": 120, "thickness_A": 24.6, "surface_cell": {"a": 6.2, "b": 7.9, "gamma": 74.7}}}, "ground_state": {"method": "r²SCAN", "program": "dft", "energy_above_hull_meV_per_atom": 14, "magnetic_order": "none"}, "notes_on_the_results": {"notes": ["Relaxing forms new B–O bonds of 1.41 Å in place of severed ones.", "The remaining notes are on the crystal's structure and ground state.", "The crystal's relaxation moved far from the starting structure."]}, "run_times": {"this_property": ["The learned potential PET-OMat, first guess at the structure, which DFT may not use (24 atoms): 9 s on 4 vCPUs (Intel Xeon).", "The learned potential PET-OMat, screening and relaxations of candidate slabs, 3 runs: from 1.9 min (at most 128 atoms, 1 face) to 20 min (at most 128 atoms, 15 faces) on 16 vCPUs, summing to 28 min.", "r²SCAN relaxation in a fixed cell (48 atoms, 8 k-points, cell with vacuum, 5 steps): 3 s on one H100 GPU.", "r²SCAN single point, 3 runs: from 12 s (24 atoms, 60 k-points) to 31 s (48 atoms, 15 k-points, cell with vacuum) on 4 vCPUs (Intel Xeon), summing to 59 s.", "r²SCAN relaxation in a fixed cell, 3 runs (cell with vacuum): from 33 s (72 atoms, 9 k-points, 7 steps) to 38 s (120 atoms, 9 k-points, 5 steps) on 16 vCPUs (Intel Xeon), summing to 1.8 min.", "r²SCAN single point, 5 runs (cell with vacuum): from 9 s (48 atoms, 6 k-points) to 49 s (120 atoms, 12 k-points) on 16 vCPUs (Intel Xeon), summing to 2.1 min.", "r²SCAN single point with band energies, 2 runs (cell with vacuum): 75 s (120 atoms, 12 k-points, bands at 20 k-points) and 1.7 min (72 atoms, 15 k-points, bands at 29 k-points) on 16 vCPUs (Intel Xeon).", "r²SCAN single point with band energies, 2 runs (24 atoms, bands at 1 k-point): 16 s (24 k-points) and 21 s (45 k-points) on 4 vCPUs (Intel Xeon).", "HSE06 single point with band energies (24 atoms, 24 k-points, bands at 1 k-point): 12 s on 16 vCPUs (AMD EPYC).", "HSE06 single point, 2 runs (cell with vacuum): 91 s (72 atoms, 4 k-points) and 96 s (48 atoms, 6 k-points) on 16 vCPUs (Intel Xeon).", "Together these used 10 vCPU-hours and 3 s of an H100.", "These runs were for 2 cuts of its faces together."]}}